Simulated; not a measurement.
{"material": "amorphous SiO₂/largely crystalline HfO₂ with an oxide layer of 50% Lu and 50% Mo", "family": "dipole layers between amorphous silica and largely crystalline hafnia", "design": {"dopant": "Lu", "codopant": "Mo", "share": 50}, "added_cations_1e14_per_cm2": {"Lu": 3.63, "Mo": 3.63}, "method": "Learned potentials made this structure. NEP89 quenched the two films, and PET-MAD relaxed them, and then, with every mass set to 25 u, melted the middle of the stack at 5000 K, held it at 3200 K for 4.5 ps, cooled it to 1400 K in 9 ps and then to 100 K, and relaxed it. r²SCAN at 500 eV (PAW, Γ point, dipole correction) then relaxed it for up to 12 steps, towards 0.12 eV/Å. Atoms tagged 0 stayed where the potentials put them, and those tagged 2 moved as one body. The undoped stacks' and crystalline oxides' values were calculated beforehand in the DFT code, with the same PAW files. A threshold shift is the vacuum step of a blank, which is the same stack with a layer of HfO₂, less this stack's.", "check_against_measurements": "This method missed its check: for six elements, differences between mean shifts were 0.32 V off, where 0.25 was allowed and predicting no change gives 0.44. That supports a large change's direction, and not its size. The other quantities are unchecked. No measured shift was compared for Lu. No measured shift was compared for Mo.", "limits": "There is no silicon channel, gate metal or fixed charge, and the layer was put at the interface by hand. The potentials have no explicit long-range electrostatics. PET-MAD's energies favour large dipoles more than r²SCAN's do, so it probably exaggerates differences between layers. The slab's free faces can set its gap. The melt's height is fixed by an assumed volume for each oxide, which the added thickness mostly repeats.", "note": "This is one small glass. Its step scatters from glass to glass by 0.6 to 1.2 V, depending on the layer, so only the mean of many is a prediction. A state's shares are as the DFT code divides it among the atoms, and another division would give other shares.", "zero_of_the_shifts": "The blank only adds HfO₂ to HfO₂, which should shift nothing, yet its vacuum step lies 0.26 ± 0.05 V from that of the stack with no layer, for an unknown cause. So the zero of these shifts is unsure by about that much, and those from the blank were mostly more negative than the measured ones. This layer's mean shift is negative from the blank and positive from the stack with no layer, so the calculation doesn't show which way it moves a threshold.", "threshold_shift_of_all_cells_V": {"mean": -0.122, "standard_error": 0.081, "cells": 127, "mean_from_the_stack_with_no_layer": 0.147}, "r2SCAN": {"vacuum_step_hafnia_less_silica_eV": -0.032, "slab_gap_eV": 2.389, "highest_filled_state_shares": {"O": 0.9, "Si": 0.0, "Hf": 0.03, "Mo": 0.0, "Lu": 0.07}, "lowest_empty_state_shares": {"O": 0.37, "Si": 0.0, "Hf": 0.04, "Mo": 0.58, "Lu": 0.01}, "threshold_shift_V": -1.79, "largest_force_left_eV_per_angstrom": 0.077, "dopants": {"Lu": {"effective_coordination_number": 4.97, "oxygen_bond_angstrom": 2.171, "share_of_its_oxygens_on_Si": 0.15, "share_of_its_oxygens_on_Hf": 0.4}, "Mo": {"effective_coordination_number": 4.09, "oxygen_bond_angstrom": 1.795, "share_of_its_oxygens_on_Si": 0.0, "share_of_its_oxygens_on_Hf": 0.41}}, "Si_O_Si_bridges": 47, "oxygens_on_one_Si": 2, "O_O_bonds": 0}, "structure_from_the_learned_potentials": {"cell_angstrom": [10.5, 10.5, 30.0], "elements": "O O Si O O O O O O Si Si Si Si O O Si O Si O O O Si Si O O Si O O Si O O O O Si O Si Si O O Si O O O O O O O O Si O O O Si O O O O Si Si Si Si O Si Si O O O O O Si O O Hf O O Hf O Hf Hf O O O Hf Hf O O Hf O Hf O Hf O O O Hf O Hf O O O O O Hf O O O O O O O O O O O O O O O O Hf O O Hf Hf O O O Hf O O Hf Hf O O O Hf O O Hf Hf O Hf Hf Hf O O O Mo Lu O Lu O Mo Mo Lu O O O O O Mo O O O O O O Lu O O", "tags": "11001001010010001110111011101010100111100110100101100101011000010011101021212121212121112222221211111221222211121111211111121122221122221221212211111111111111111111111111", "positions_angstrom": [[0.595, 3.014, 12.425], [4.347, 8.601, 9.905], [0.344, 5.976, 6.248], [9.718, 9.804, 5.436], [3.899, 3.284, 14.996], [4.152, 6.838, 7.935], [7.251, 0.693, 5.321], [9.223, 4.759, 11.705], [0.529, 8.757, 7.555], [6.939, 10.021, 11.395], [0.458, 9.596, 8.927], [3.5, 6.407, 6.508], [5.162, 5.616, 11.863], [6.832, 5.11, 6.798], [0.654, 3.058, 7.98], [5.507, 4.121, 6.666], [6.962, 10.247, 9.8], [9.461, 8.634, 11.334], [7.419, 5.14, 9.134], [6.113, 8.684, 7.94], [1.943, 2.278, 10.241], [6.092, 4.169, 9.469], [8.345, 5.971, 12.388], [4.323, 5.068, 6.051], [0.402, 8.676, 12.104], [1.676, 9.553, 11.602], [5.861, 3.016, 13.061], [5.189, 3.599, 8.174], [0.634, 2.11, 9.262], [5.562, 2.706, 5.794], [6.719, 5.697, 12.204], [8.28, 10.356, 7.524], [6.339, 0.854, 12.022], [6.818, 10.139, 8.207], [4.544, 0.043, 5.404], [1.814, 2.094, 11.854], [4.335, 3.275, 13.448], [5.908, 8.895, 11.92], [9.68, 9.075, 9.777], [5.759, 1.071, 5.958], [3.595, 9.379, 7.555], [4.276, 6.943, 11.943], [6.614, 2.966, 10.442], [9.48, 6.137, 7.178], [3.189, 2.396, 12.679], [8.721, 3.647, 7.528], [3.735, 7.748, 5.546], [1.702, 9.404, 9.984], [0.486, 8.895, 5.921], [9.869, 2.532, 10.202], [8.756, 7.203, 11.404], [1.92, 6.02, 6.726], [4.563, 8.34, 8.359], [8.39, 2.438, 12.35], [1.916, 9.595, 5.476], [5.011, 4.959, 10.402], [0.292, 7.362, 5.352], [4.427, 8.461, 11.487], [6.834, 2.363, 11.936], [8.717, 0.44, 6.052], [3.476, 9.358, 5.926], [0.119, 4.393, 5.769], [10.071, 3.192, 6.763], [9.641, 3.214, 11.678], [9.642, 1.796, 6.051], [0.574, 0.648, 8.551], [3.15, 9.188, 12.16], [1.412, 0.56, 12.15], [8.172, 1.864, 15.215], [8.234, 5.179, 7.665], [8.42, 9.716, 11.948], [5.866, 0.78, 7.554], [6.66, 5.836, 23.153], [6.593, 5.521, 20.957], [4.911, 6.949, 22.862], [6.766, 6.831, 19.041], [6.658, 4.463, 24.625], [4.94, 4.251, 20.57], [1.412, 3.172, 24.253], [2.984, 8.374, 20.296], [3.161, 4.463, 24.624], [6.784, 2.976, 20.72], [8.411, 8.422, 24.248], [3.295, 1.478, 19.27], [1.413, 9.678, 22.666], [6.905, 6.691, 17.102], [8.411, 4.195, 20.581], [10.28, 8.291, 20.722], [3.159, 5.836, 23.15], [3.16, 9.713, 24.625], [10.161, 0.589, 23.149], [10.16, 4.466, 24.625], [3.161, 2.022, 24.679], [6.661, 7.272, 24.678], [1.43, 4.468, 20.512], [1.412, 4.427, 22.669], [10.08, 6.784, 19.214], [2.933, 3.083, 20.377], [5.014, 2.817, 18.999], [4.624, 7.549, 14.979], [5.004, 5.289, 18.811], [8.409, 4.427, 22.67], [8.411, 3.172, 24.252], [10.302, 6.1, 17.25], [10.161, 2.024, 24.677], [3.16, 7.272, 24.675], [4.911, 1.701, 22.862], [10.161, 7.275, 24.676], [8.451, 5.477, 19.104], [8.997, 4.178, 16.239], [1.424, 0.645, 19.054], [8.409, 9.677, 22.665], [6.329, 3.873, 16.258], [10.185, 0.371, 20.986], [3.275, 5.491, 21.03], [1.484, 6.012, 19.265], [8.41, 6.952, 22.861], [10.158, 3.075, 20.542], [3.24, 2.249, 17.318], [6.633, 1.432, 19.396], [4.91, 0.244, 19.131], [3.832, 10.422, 14.917], [1.399, 9.549, 20.532], [6.66, 0.586, 23.152], [0.699, 2.614, 15.82], [3.134, 0.327, 21.036], [10.16, 9.715, 24.618], [1.412, 8.422, 24.249], [4.91, 9.674, 22.668], [1.412, 1.704, 22.862], [8.422, 9.307, 20.593], [10.042, 1.531, 19.26], [4.912, 4.425, 22.667], [6.661, 2.022, 24.678], [6.661, 9.713, 24.624], [4.911, 8.42, 24.251], [10.128, 5.579, 21.019], [8.41, 1.703, 22.861], [3.16, 0.586, 23.153], [4.55, 3.879, 17.225], [1.41, 6.952, 22.86], [4.92, 9.262, 20.534], [10.16, 5.838, 23.153], [4.912, 3.171, 24.251], [8.614, 6.214, 13.917], [6.514, 1.381, 17.249], [4.194, 4.85, 13.004], [7.618, 2.62, 16.602], [3.36, 6.876, 18.649], [8.46, 8.055, 18.925], [3.066, 5.865, 14.765], [9.841, 0.623, 17.265], [0.09, 9.583, 16.871], [3.407, 8.742, 15.429], [2.525, 1.551, 15.507], [0.65, 8.668, 18.328], [8.365, 0.327, 19.269], [2.085, 7.777, 14.682], [1.457, 10.138, 15.861], [6.732, 8.242, 20.804], [0.288, 4.205, 16.58], [0.745, 3.637, 18.263], [5.121, 7.978, 18.98], [3.456, 5.452, 16.783], [8.349, 2.707, 18.481], [6.588, 0.254, 21.058], [9.495, 8.592, 15.953], [8.578, 6.52, 15.984], [3.221, 8.529, 17.162], [1.187, 5.063, 15.282]]}, "structure_after_r2SCAN": {"cell_angstrom": [10.5, 10.5, 30.0], "elements": "O O Si O O O O O O Si Si Si Si O O Si O Si O O O Si Si O O Si O O Si O O O O Si O Si Si O O Si O O O O O O O O Si O O O Si O O O O Si Si Si Si O Si Si O O O O O Si O O Hf O O Hf O Hf Hf O O O Hf Hf O O Hf O Hf O Hf O O O Hf O Hf O O O O O Hf O O O O O O O O O O O O O O O O Hf O O Hf Hf O O O Hf O O Hf Hf O O O Hf O O Hf Hf O Hf Hf Hf O O O Mo Lu O Lu O Mo Mo Lu O O O O O Mo O O O O O O Lu O O", "tags": "11001001010010001110111011101010100111100110100101100101011000010011101021212121212121112222221211111221222211121111211111121122221122221221212211111111111111111111111111", "positions_angstrom": [[0.633, 3.021, 12.389], [4.353, 8.608, 9.899], [0.344, 5.976, 6.248], [9.718, 9.804, 5.436], [3.982, 3.216, 14.947], [4.152, 6.838, 7.935], [7.251, 0.693, 5.321], [9.237, 4.747, 11.653], [0.529, 8.757, 7.555], [6.955, 10.018, 11.392], [0.458, 9.596, 8.927], [3.5, 6.407, 6.508], [5.196, 5.61, 11.859], [6.832, 5.11, 6.798], [0.654, 3.058, 7.98], [5.507, 4.121, 6.666], [6.976, 10.243, 9.793], [9.477, 8.631, 11.344], [7.425, 5.149, 9.126], [6.113, 8.684, 7.94], [1.966, 2.286, 10.207], [6.112, 4.159, 9.465], [8.378, 5.941, 12.392], [4.323, 5.068, 6.051], [0.42, 8.684, 12.099], [1.695, 9.549, 11.585], [5.912, 3.031, 13.012], [5.189, 3.599, 8.174], [0.648, 2.107, 9.26], [5.562, 2.706, 5.794], [6.75, 5.696, 12.198], [8.28, 10.356, 7.524], [6.358, 0.857, 11.999], [6.818, 10.139, 8.207], [4.544, 0.043, 5.404], [1.848, 2.098, 11.825], [4.381, 3.248, 13.401], [5.922, 8.897, 11.912], [9.69, 9.054, 9.776], [5.759, 1.071, 5.958], [3.595, 9.379, 7.555], [4.306, 6.93, 11.906], [6.662, 2.948, 10.405], [9.48, 6.137, 7.178], [3.251, 2.392, 12.59], [8.721, 3.647, 7.528], [3.735, 7.748, 5.546], [1.711, 9.391, 9.966], [0.486, 8.895, 5.921], [9.88, 2.511, 10.193], [8.777, 7.203, 11.439], [1.92, 6.02, 6.726], [4.563, 8.34, 8.359], [8.426, 2.426, 12.339], [1.916, 9.595, 5.476], [5.039, 4.944, 10.4], [0.292, 7.362, 5.352], [4.444, 8.454, 11.482], [6.879, 2.357, 11.907], [8.717, 0.44, 6.052], [3.476, 9.358, 5.926], [0.119, 4.393, 5.769], [10.071, 3.192, 6.763], [9.671, 3.208, 11.667], [9.642, 1.796, 6.051], [0.574, 0.648, 8.551], [3.162, 9.172, 12.147], [1.44, 0.564, 12.105], [8.47, 1.706, 15.196], [8.234, 5.179, 7.665], [8.438, 9.723, 11.938], [5.866, 0.78, 7.554], [6.933, 5.624, 23.16], [6.848, 5.327, 20.936], [5.185, 6.738, 22.869], [7.022, 6.639, 19.076], [6.932, 4.251, 24.632], [5.198, 4.057, 20.576], [1.686, 2.961, 24.26], [3.246, 8.217, 20.283], [3.435, 4.252, 24.631], [7.038, 2.784, 20.755], [8.685, 8.211, 24.256], [3.572, 1.296, 19.26], [1.687, 9.466, 22.673], [7.101, 6.416, 17.13], [8.68, 3.993, 20.579], [10.557, 8.117, 20.705], [3.433, 5.624, 23.157], [3.434, 9.501, 24.632], [10.434, 0.378, 23.156], [10.434, 4.254, 24.632], [3.435, 1.811, 24.686], [6.935, 7.061, 24.685], [1.708, 4.313, 20.523], [1.686, 4.215, 22.676], [10.34, 6.604, 19.224], [3.208, 2.92, 20.327], [5.314, 2.631, 18.969], [4.747, 7.471, 14.882], [5.191, 5.116, 18.824], [8.683, 4.216, 22.677], [8.685, 2.96, 24.259], [10.544, 5.959, 17.244], [10.435, 1.813, 24.684], [3.434, 7.06, 24.682], [5.185, 1.489, 22.869], [10.435, 7.064, 24.684], [8.726, 5.302, 19.122], [9.177, 4.024, 16.284], [1.695, 0.488, 19.048], [8.683, 9.465, 22.672], [6.499, 3.522, 16.281], [10.481, 0.189, 21.004], [3.539, 5.293, 21.056], [1.754, 5.869, 19.284], [8.684, 6.74, 22.868], [10.437, 2.894, 20.567], [3.488, 2.118, 17.324], [6.913, 1.248, 19.42], [5.186, 0.072, 19.13], [4.004, 10.332, 14.86], [1.668, 9.387, 20.55], [6.934, 0.375, 23.159], [0.891, 2.49, 15.827], [3.412, 0.159, 21.033], [10.434, 9.504, 24.625], [1.686, 8.211, 24.256], [5.184, 9.462, 22.675], [1.686, 1.492, 22.869], [8.685, 9.11, 20.607], [10.316, 1.362, 19.29], [5.185, 4.213, 22.674], [6.935, 1.811, 24.685], [6.935, 9.502, 24.631], [5.185, 8.208, 24.258], [10.398, 5.391, 21.02], [8.684, 1.492, 22.868], [3.434, 0.375, 23.16], [4.771, 3.757, 17.257], [1.684, 6.741, 22.867], [5.192, 9.088, 20.54], [10.434, 5.626, 23.16], [5.185, 2.96, 24.258], [8.683, 6.114, 13.92], [6.956, 1.019, 17.274], [4.229, 4.829, 12.977], [7.887, 2.371, 16.62], [3.614, 6.757, 18.61], [8.705, 7.87, 18.927], [3.176, 5.771, 14.808], [10.053, 0.474, 17.292], [0.281, 9.436, 16.857], [3.56, 8.665, 15.406], [2.702, 1.449, 15.538], [0.876, 8.516, 18.281], [8.652, 0.159, 19.329], [2.196, 7.684, 14.743], [1.654, 10.022, 15.859], [6.996, 8.047, 20.829], [0.474, 4.082, 16.602], [0.969, 3.516, 18.27], [5.395, 7.812, 18.988], [3.654, 5.332, 16.782], [8.596, 2.553, 18.538], [6.849, 0.05, 21.063], [9.669, 8.46, 15.94], [8.775, 6.363, 16.005], [3.502, 8.459, 17.149], [1.312, 4.936, 15.245]]}, "run_times": ["melt and quench of 2 cells with the learned potential PET-MAD, 64 runs (170 atoms): 2,502 to 6,261 s each on 4 vCPUs (AMD EPYC, Intel Xeon).", "r²SCAN relaxation, 128 runs (170 atoms): 121 to 1,230 s each on 16 vCPUs (AMD EPYC, Intel Xeon).", "HSE06 single point, 4 runs (170 atoms): 420 to 879 s each on 16 vCPUs (AMD EPYC)."]}